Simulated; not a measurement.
{"formula": "CuTaTe2", "space_group": "P2_1/m", "property": "band gap", "method": {"name": "HSE06, without phonons or spin–orbit coupling, but for the values that name the coupling", "program": "dft", "known_error": "In our tests HSE06 closed several narrow gaps, of up to 0.3 eV, and an optical one of 0.75 eV. A zero can also be false where the real crystal has a lower symmetry."}, "notes": ["The calculation keeps the crystal's symmetry, so it could miss a gap that needs orbitals or charges to order, or atoms to pair."], "values": {"band_gap_eV": 0.0, "band_gap_with_spin_orbit_eV": 0.0}, "structure": {"cell": {"a": 6.725, "b": 3.843, "c": 7.313, "beta": 108.36}, "sites": [["Cu", "2e", 0.1038, 0.25, 0.0924], ["Ta", "2e", 0.3296, 0.25, 0.5059], ["Te", "2e", 0.5085, 0.25, 0.2111], ["Te", "2e", 0.9921, 0.25, 0.7056]], "relaxed_in": "r²SCAN", "starting_structure": "a calculated one from the Alexandria database"}, "ground_state": {"method": "r²SCAN", "program": "dft", "energy_above_hull_meV_per_atom": 54, "band_gap_eV": 0.0, "band_gap_with_spin_orbit_eV": 0.0, "magnetic_order": "none"}, "notes_on_the_results": {"notes": ["When HSE06 is made self-consistent with spin–orbit coupling, there is still no gap."]}, "run_times": {"this_property": ["HSE06 single point with band energies (8 atoms, 96 k-points, bands at 10 k-points): 37 s on 16 vCPUs (AMD EPYC).", "HSE06 single point (8 atoms, 96 k-points): 20 s on 16 vCPUs (AMD EPYC).", "r²SCAN+SOC single point with band energies (8 atoms, 144 k-points, with a search for the band edges over many further k-points): 37 s on 16 vCPUs (AMD EPYC).", "HSE06+SOC single point with band energies (8 atoms, 96 k-points, bands at 3 k-points): 2.6 min on 32 vCPUs (AMD EPYC).", "Together these used 1.8 vCPU-hours."]}}